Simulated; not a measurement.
{"formula": "Ni3Ir3Ga2", "space_group": "Pmmm", "property": "magnetic moments under pressure", "method": {"name": "r²SCAN, from cells of slightly less and more volume with the shape and atoms relaxed, at 0 K", "program": "dft", "known_error": "In our tests of r²SCAN on three strongly magnetic metals, the net moment's fall with pressure was within 12% of the measured one in two of them, but three times too small in YFe₂, and in 29 crystals whose d ln m/d ln V was 1 or more, another meta-GGA found no magnetic order in half, and typically differed by a factor of two in the rest."}, "notes": ["The values leave out spin–orbit coupling.", "The remaining notes are on the crystal's structure and ground state.", "r²SCAN can give a metal moments that are too large, or that the real one lacks, and can choose the wrong order."], "caution": "The crystal's structure or ground state is in some doubt; see the notes after the results.", "values": {"log_moment_slope_with_log_volume": 3.43, "hydrostatic_bulk_modulus_GPa": 239}, "structure": {"cell": {"a": 4.164, "b": 4.177, "c": 5.855}, "sites": [["Ni", "1a", 0, 0, 0], ["Ni", "2s", 0.5, 0, 0.2407], ["Ir", "1c", 0, 0, 0.5], ["Ir", "1f", 0.5, 0.5, 0], ["Ir", "1h", 0.5, 0.5, 0.5], ["Ga", "2r", 0, 0.5, 0.2444]], "relaxed_in": "r²SCAN", "starting_structure": "a calculated one from the Alexandria database"}, "ground_state": {"method": "r²SCAN", "program": "dft", "energy_above_hull_meV_per_atom": 48, "magnetic_order": "antiferromagnetic", "kind_of_order_is_decided_in_this_method": false}, "notes_on_the_results": {"notes": ["With 2% less and more volume (steps of 0.02 in ln V), and the shape and atoms relaxed, in the same magnetic order, the pressure changes by +5.02 and −4.55 GPa, which is a bulk modulus of 239 GPa. Each 1% of volume changes a by 0.31%, b by 0.37% and c by 0.32%.", "The integral of the spin density's size, which is 0.31 μB per atom, changes by −6.94% when squeezed and by +6.77% when stretched, so d ln m/d ln V is 3.43.", "The remaining notes are on the crystal's structure and ground state.", "The magnetic order is undecided, since the lowest states are too close to rank with confidence."]}, "run_times": {"this_property": ["r²SCAN relaxation in a fixed cell, 8 runs (16 atoms, 420 k-points, spin-polarised): from 22 s (2 steps) to 2.5 min (4 steps) on 16 vCPUs, summing to 13 min."]}}